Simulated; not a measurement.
{"formula": "C13H11N", "space_group": "Pc", "property": "effective masses", "method": {"name": "r²SCAN+rVV10 without spin–orbit coupling or phonons, as the bare bands' conductivity masses, averaged over each edge's carriers at 300 K", "program": "The DFT code and BoltzTraP2 26.3.1", "known_error": "We have no test on crystals of molecules or on bands as narrow as its electrons', whose masses depend strongly on the functional, and whose real carriers often hop as small polarons."}, "notes": ["A carrier's mass is the harmonic mean over directions.", "The distance to the next band is the least at one k-point, among the states within 0.1 eV of the edge.", "Coordinates of k are in the reciprocal axes of the conventional cell.", "The remaining notes are on the crystal's structure and ground state.", "In a crystal of molecules, the gap in r²SCAN+rVV10 was typically 35 to 45% narrower than by G₀W₀ in our tests."], "structure": {"cell": {"a": 5.694, "b": 7.351, "c": 11.186, "beta": 94.38}, "sites": [["C", "2a", 0, 0.1306, 0], ["C", "2a", 0.0693, 0.1321, 0.8837], ["C", "2a", 0.2808, 0.2169, 0.8592], ["C", "2a", 0.3252, 0.2903, 0.0692], ["C", "2a", 0.3552, 0.2135, 0.7381], ["C", "2a", 0.4098, 0.2988, 0.9566], ["C", "2a", 0.4979, 0.203, 0.4852], ["C", "2a", 0.5549, 0.2874, 0.7026], ["C", "2a", 0.5753, 0.2056, 0.3708], ["C", "2a", 0.6312, 0.2843, 0.5816], ["C", "2a", 0.7889, 0.288, 0.3495], ["C", "2a", 0.8448, 0.3679, 0.5589], ["C", "2a", 0.9229, 0.3694, 0.4442], ["H", "2a", 0.089, 0.4339, 0.4287], ["H", "2a", 0.2365, 0.1416, 0.6736], ["H", "2a", 0.3319, 0.1376, 0.4994], ["H", "2a", 0.4234, 0.3547, 0.1448], ["H", "2a", 0.4688, 0.1416, 0.2981], ["H", "2a", 0.5741, 0.369, 0.9458], ["H", "2a", 0.673, 0.3579, 0.7682], ["H", "2a", 0.8536, 0.2856, 0.2606], ["H", "2a", 0.8374, 0.0631, 0.0194], ["H", "2a", 0.9493, 0.4333, 0.632], ["H", "2a", 0.9622, 0.0649, 0.8124], ["N", "2a", 0.1243, 0.2074, 0.0931]], "relaxed_in": "r²SCAN+rVV10", "starting_structure": "a measured one from the Crystallography Open Database"}, "values": {"electron_mass_mₑ": 4.2, "electron_masses_by_direction_mₑ": {"normal to the bc plane": 2.0, "along c": 5.3, "along b": 40}, "electron_density_of_states_mass_mₑ": 5.5, "effective_density_of_conduction_states_at_300_K_per_cm3": 3.2e+20, "conduction_bottom_at": "zone-boundary point k = (0.5, 0, 0)", "distance_to_the_next_conduction_band_eV": 0.0, "hole_mass_mₑ": 1.9, "hole_masses_by_direction_mₑ": {"at 18° from [10−1]": 1.1, "at 18° from [101]": 3.0, "along b": 3.1}, "hole_density_of_states_mass_mₑ": 2.0, "effective_density_of_valence_states_at_300_K_per_cm3": 7e+19, "valence_top_at": "zone-boundary point k = (0.5, 0, 0)", "distance_to_the_next_valence_band_eV": 0.18}, "ground_state": {"method": "r²SCAN+rVV10", "program": "dft", "energy_above_hull_meV_per_atom": 182, "magnetic_order": "none"}, "notes_on_the_results": {"notes": ["The remaining notes are on the crystal's structure and ground state.", "Its volume ends 5% smaller than in the measured structure from which it began. The calculation leaves out thermal and zero-point expansion."]}, "run_times": {"this_property": ["r²SCAN+rVV10 single point with band energies, 6 runs (50 atoms, 24 k-points): from 10 s (bands at 38 k-points) to 55 s (bands at 320 k-points) on 16 vCPUs (AMD EPYC), summing to 3.0 min.", "BoltzTraP2, band interpolation and Boltzmann transport (50 atoms, 4 bands, 532 irreducible k-points): 12 s on 4 vCPUs (AMD EPYC).", "Together these used 48 vCPU-minutes."]}}